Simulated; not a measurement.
{"formula": "Fe5Co", "space_group": "Cmmm", "property": "magnetic moments under pressure", "method": {"name": "r²SCAN, from cells of slightly less and more volume with the shape and atoms relaxed, at 0 K", "program": "dft", "known_error": "In our tests of r²SCAN on three strongly magnetic metals, the net moment's fall with pressure was within 12% of the measured one in two of them, but three times too small in YFe₂, and in 29 crystals whose d ln m/d ln V was 1 or more, another meta-GGA found no magnetic order in half, and typically differed by a factor of two in the rest."}, "notes": ["The remaining notes are on the crystal's structure and ground state.", "r²SCAN puts the magnetic metals Cr, Fe and Co too low in energy beside many of their compounds, so one that has been made can seem unstable, most of all where that element is among its competing phases.", "r²SCAN can give a metal moments that are too large, or that the real one lacks, and can choose the wrong order."], "caution": "Some of these results are doubtful; see the notes after them.", "values": {"log_moment_slope_with_log_volume": 0.47, "hydrostatic_bulk_modulus_GPa": 191}, "structure": {"cell": {"a": 4.028, "b": 12.098, "c": 2.844}, "sites": [["Fe", "2a", 0, 0, 0], ["Fe", "4i", 0, 0.3358, 0], ["Fe", "4j", 0, 0.168, 0.5], ["Co", "2c", 0.5, 0, 0.5]], "relaxed_in": "r²SCAN", "starting_structure": "a calculated one from the Alexandria database"}, "ground_state": {"method": "r²SCAN", "program": "dft", "energy_above_hull_meV_per_atom": 5, "magnetic_order": "ferromagnetic"}, "notes_on_the_results": {"notes": ["With 2% less and more volume (steps of 0.02 in ln V), and the shape and atoms relaxed, in the same magnetic order, the pressure changes by +3.90 and −3.73 GPa, which is a bulk modulus of 191 GPa. Each 1% of volume changes a by 0.33%, b by 0.33% and c by 0.34%.", "The integral of the spin density's size, which is 2.82 μB per atom, changes by −1.04% when squeezed and by +0.83% when stretched, so d ln m/d ln V is 0.47. The net moment changes by −0.120 and +0.077 μB per formula unit.", "Its elastic constants didn't settle whether the structure is mechanically stable, and these results are for it with its symmetry kept."]}, "run_times": {"this_property": ["r²SCAN relaxation in a fixed cell, 8 runs (6 atoms, 1,152 k-points, spin-polarised): from 7 s (1 step) to 23 s (3 steps) on 16 vCPUs, summing to 1.9 min."]}}